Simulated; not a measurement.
{"formula": "K8Au2OSe", "space_group": "Cmmm", "property": "optical response and colour of a metal", "method": {"name": "r²SCAN", "program": "dft", "known_error": "In our tests on 21 metals, its reflectance near 633 nm missed the measured one by 4 percentage points in the median, but by 19 to 28 in copper, TiN and AuAl₂, and in an earlier test by 38 in VN."}, "notes": ["The spectrum is that of independent particles, without local fields or spin–orbit coupling. The free electrons' damping isn't calculated, but taken as 0.1 eV. The transitions between bands are smeared by 0.1 eV, and their lifetimes, which would smooth peaks and dips, are left out.", "A reflectance is a flat surface's at normal incidence, and the colour is that of its mirror reflection in daylight. They and ε are means over polarisations. The film is free-standing and has that mean ε, and the sunlight is AM1.5G. The sphere is far smaller than the wavelength, and a value for a range is a mean over photon energy.", "The lowest plasmon is taken as the first energy at which ε₁ rises through zero with an ε₂ under 2, or under 5 if that zero is sharp. The strongest peak of energy loss can lie far higher."], "values": {"unscreened_plasma_energy_of_free_electrons_eV": 1.31, "least_unscreened_plasma_energy_over_polarisations_eV": 0.97, "polarisation_of_plasmon_and_onset": "along b", "lowest_plasmon_eV": 1.34, "interband_onset_eV": null, "width_of_clear_window_above_plasmon_eV": 0.69, "reflectance_percent": {"450 nm": 22, "550 nm": 19, "633 nm": 11, "650 nm": 10}, "permittivity_at_633_nm": {"ε1": 3.6, "ε2": 0.99}, "interband_ε2": {"0.5 eV": 19, "0.75 eV": 13, "1 eV": 3.7, "1.25 eV": 1.2, "1.5 eV": 0.51, "2 eV": 1.0, "3 eV": 3.0, "5 eV": 2.0}, "colour_CIELAB": {"L*": 49, "a*": -11, "b*": -8, "C*": 13}, "sunlight_absorbed_by_an_opaque_piece_percent": 74, "daylight_through_a_10_nm_film_percent": 73, "width_of_hyperbolic_range_eV": 0.0, "absorption_of_a_small_sphere_in_water_um2_per_um3": {"400 to 700 nm": 17, "700 to 1350 nm": 17}, "mean_interband_ε2_from_800_to_2500_nm": 6.8}, "structure": {"cell": {"a": 10.413, "b": 10.951, "c": 8.73}, "sites": [["K", "4i", 0, 0.2674, 0], ["K", "4j", 0, 0.1975, 0.5], ["K", "8o", 0.3187, 0, 0.2097], ["Au", "4k", 0, 0, 0.166], ["O", "2b", 0.5, 0, 0], ["Se", "2c", 0.5, 0, 0.5]], "relaxed_in": "r²SCAN", "starting_structure": "a calculated one from the Alexandria database"}, "ground_state": {"method": "r²SCAN", "program": "dft", "energy_above_hull_meV_per_atom": 80, "magnetic_order": "none"}, "notes_on_the_results": {"notes": ["The free electrons' plasma energy is 1.31 eV (1.0 along a, 1.6 along b and 1.2 along c). The plasmon is given for light polarised along b, where the crystal conducts best. With the transitions between bands, the lowest plasmon lies at 1.34 eV, where that polarisation's ε₁ rises through zero and ε₂, with the free electrons' part, is 0.58. By axis, the lowest plasmons are: 1.42 eV (a zero at 0.18 eV is too damped) along a, 1.34 eV along b and 1.35 eV (a zero at 0.25 eV is too damped) along c.", "Up to 8 eV, the mean ε₂ of the transitions between bands has local peaks of 20 at 0.6 eV, 4.9 at 2.5 eV and 2.4 at 4.8 eV. For light polarised along b, the ε₂ of the transitions between bands is already over 1 at 0.3 eV, the lowest energy that is looked at, so no onset is given. But it falls under 1 higher up. Counting only energies below 5 eV, it stays there longest from 1.17 eV, and that stretch ends at 2.02 eV. It stays under 1 from the plasmon up to 2.02 eV, which is a clear window of 0.69 eV.", "At 633 nm, depending on the polarisation, it reflects 9% along a, 10% along b and 13% along c, a contrast of 3 points by the unrounded values.", "Between 0.5 and 5 eV, a small sphere of it in water absorbs with its most prominent peak at 1.12 eV, where its cross-section for each volume is 44 μm² per μm³ and ε is −3.1 + 2.2i for the polarisation that absorbs most. The sphere's plasmon needs ε₁ near −3.5 and a small ε₂.", "From 2.73 eV to 3.21 eV, ε₁ is negative for one polarisation and positive for another, and that is the widest of several such stretches. But to count as hyperbolic it has to be larger in size than ε₂ in both, and no such range is 0.05 eV wide. Within that stretch it comes nearest at 2.84 eV, where ε is 2.2 + 2.2i along a, 1.6 + 3.3i along b and −0.84 + 4.7i along c.", "The remaining notes are on the crystal's structure and ground state.", "The crystal's relaxation began in space group P2/m with 12 atoms in the primitive cell, and ended within 0.03 Å of the higher symmetry of space group Cmmm."]}, "run_times": {"this_property": ["r²SCAN single point with independent-particle optics (12 atoms, 126 k-points, 197 bands, k·p interpolation between the k-points): 2.4 min on 16 vCPUs (Intel Xeon)."]}}